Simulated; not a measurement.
{"formula": "Na3OCl", "space_group": "Pm-3m", "property": "surface energy and band edges", "of": {"face": "(2 1 0)", "termination": "half a plane of NaCl, with Na2O at 1.00 Å beneath it as cut"}, "method": {"name": "r²SCAN on a slab, with HSE06 for the band edges that are marked so", "program": "dft", "known_error": "In our tests on ten faces, ionisation energies were on average 0.4 eV off in HSE06 and 0.8 in r²SCAN, and up to 1.1 and 1.7 too low (MgO), and seven faces' affinities 0.3 and 0.4 eV off on average, and up to 0.9 and 1.2; the surface energy is untested."}, "notes": ["The band edges are the crystal's own, and leave out the face's states in the gap.", "The cut leaves half of one plane on each side, and a face that ends in a whole plane can have very different values.", "The cut breaks 22.4 Na–Cl (3.16 Å) and 6.7 Na–O (2.23 Å) bonds per nm², for the two new faces together.", "The slab is bare and stoichiometric. A learned potential (PET-OMat) chose its cut and starting positions, from which r²SCAN relaxed it, with its middle held. A reconstruction may have been missed.", "The remaining notes are on the crystal's structure and ground state.", "The gap in r²SCAN is typically 20 to 30% too narrow, by our tests."], "caution": "Some of these results are doubtful; see the notes after them.", "structure": {"cell": {"a": 4.466}, "sites": [["Na", "3c", 0, 0.5, 0.5], ["O", "1b", 0.5, 0.5, 0.5], ["Cl", "1a", 0, 0, 0]], "relaxed_in": "r²SCAN", "starting_structure": "a measured one from the Crystallography Open Database", "slab": {"atoms": 90, "thickness_A": 18.0, "surface_cell": {"a": 8.93, "b": 9.99, "gamma": 90.0}}}, "values": {"surface_energy_J_per_m2": 0.59, "ionisation_energy_eV": 4.34, "electron_affinity_eV": 1.6, "ionisation_energy_hse06_eV": 5.07, "electron_affinity_hse06_eV": 1.49, "gap_at_face_eV": 1.64, "filled_surface_states_above_valence_top_eV": 0.99, "empty_surface_states_below_conduction_bottom_eV": 0.12, "tensile_surface_stress_averaged_over_directions_N_per_m": 0.3, "outer_atoms_move_out_from_slab_middle_A": {"Na": -0.23, "Cl": -0.28}}, "ground_state": {"method": "r²SCAN", "program": "dft", "energy_above_hull_meV_per_atom": 7, "magnetic_order": "none"}, "notes_on_the_results": {"notes": ["Relaxing moves Cl atoms by up to 1.3 Å, so the values are of a face that has rearranged, and may no longer end as it was cut.", "Another cut of this face gives 0.58 J/m², as the mean of its two sides."]}, "run_times": {"this_property": ["The learned potential PET-OMat, first guess at the structure, which DFT may not use (5 atoms): 13 s on 4 vCPUs (Intel Xeon).", "The learned potential PET-OMat, screening and relaxations of candidate slabs, 3 runs (at most 128 atoms): from 58 s (1 face) to 2.1 min (7 faces) on 16 vCPUs (AMD EPYC), summing to 4.5 min.", "r²SCAN single point, 14 runs: from 2 s (5 atoms, 150 k-points) to 59 s (35 atoms, 20 k-points, cell with vacuum) on 4 vCPUs, summing to 4.4 min.", "r²SCAN single point, 8 runs (cell with vacuum): from 10 s (40 atoms, 15 k-points) to 40 s (90 atoms, 9 k-points) on 16 vCPUs (AMD EPYC), summing to 2.9 min.", "r²SCAN relaxation in a fixed cell, 3 runs (cell with vacuum): from 33 s (20 atoms, 16 k-points, 4 steps) to 53 s (30 atoms, 8 k-points, 5 steps) on 4 vCPUs, summing to 2.0 min.", "r²SCAN relaxation in a fixed cell, 7 runs (cell with vacuum): from 11 s (30 atoms, 16 k-points, 3 steps) to 64 s (90 atoms, 4 k-points, 7 steps) on 16 vCPUs (AMD EPYC), summing to 3.8 min.", "r²SCAN single point with band energies, 5 runs (cell with vacuum): from 15 s (30 atoms, 25 k-points, bands at 23 k-points) to 86 s (90 atoms, 9 k-points, bands at 14 k-points) on 16 vCPUs (AMD EPYC), summing to 4.0 min.", "r²SCAN single point with band energies (5 atoms, 5×5×5 k-mesh, bands at 1 k-point): 4 s on 4 vCPUs (AMD EPYC).", "HSE06 single point with band energies (5 atoms, 5×5×5 k-mesh, bands at 2 k-points): 7 s on 16 vCPUs (AMD EPYC).", "HSE06 single point, 5 runs (cell with vacuum): from 13 s (20 atoms, 9 k-points) to 86 s (60 atoms, 4 k-points) on 16 vCPUs (AMD EPYC), summing to 3.8 min.", "Together these used 5.6 vCPU-hours.", "These runs were for 5 cuts of its faces together."]}}